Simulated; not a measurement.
{"formula": "Ni3PdGe4", "space_group": "Pm", "property": "optical response and colour of a metal", "method": {"name": "r²SCAN", "program": "dft", "known_error": "In our tests on 21 metals, its reflectance near 633 nm missed the measured one by 4 percentage points in the median, but by 19 to 28 in copper, TiN and AuAl₂, and in an earlier test by 38 in VN."}, "notes": ["The spectrum is that of independent particles, without local fields or spin–orbit coupling. The free electrons' damping isn't calculated, but taken as 0.1 eV. The transitions between bands are smeared by 0.1 eV, and their lifetimes, which would smooth peaks and dips, are left out.", "A reflectance is a flat surface's at normal incidence, and the colour is that of its mirror reflection in daylight. They and ε are means over polarisations. The film is free-standing and has that mean ε, and the sunlight is AM1.5G. The sphere is far smaller than the wavelength, and a value for a range is a mean over photon energy.", "The lowest plasmon is taken as the first energy at which ε₁ rises through zero with an ε₂ under 2, or under 5 if that zero is sharp. The strongest peak of energy loss can lie far higher. Over 8 eV ε₁ often grazes zero, so the plasmon can be many eV wide, and another zero could have counted. Its energy hasn't been tested against measurement."], "values": {"unscreened_plasma_energy_of_free_electrons_eV": 4.92, "least_unscreened_plasma_energy_over_polarisations_eV": 4.33, "polarisation_of_plasmon_and_onset": "in the direction in which the crystal conducts best", "lowest_plasmon_eV": 18.52, "interband_onset_eV": null, "reflectance_percent": {"450 nm": 50, "550 nm": 55, "633 nm": 56, "650 nm": 56}, "permittivity_at_633_nm": {"ε1": 1.5, "ε2": 24}, "interband_ε2": {"0.5 eV": 46, "0.75 eV": 27, "1 eV": 22, "1.25 eV": 23, "1.5 eV": 24, "2 eV": 23, "3 eV": 15, "5 eV": 11}, "colour_CIELAB": {"L*": 79, "a*": 0, "b*": 5, "C*": 5}, "sunlight_absorbed_by_an_opaque_piece_percent": 43, "daylight_through_a_10_nm_film_percent": 21, "width_of_hyperbolic_range_eV": 0.0, "absorption_of_a_small_sphere_in_water_um2_per_um3": {"400 to 700 nm": 14, "700 to 1350 nm": 5.4}, "mean_interband_ε2_from_800_to_2500_nm": 26}, "structure": {"cell": {"a": 5.446, "b": 3.47, "c": 5.939, "beta": 90.22}, "sites": [["Ni", "1a", 0, 0, 0], ["Ni", "1a", 0.4914, 0, 0.891], ["Ni", "1b", 0.5034, 0.5, 0.5093], ["Pd", "1b", 0.0045, 0.5, 0.387], ["Ge", "1a", 0.3277, 0, 0.2737], ["Ge", "1a", 0.7987, 0, 0.6264], ["Ge", "1b", 0.1964, 0.5, 0.7894], ["Ge", "1b", 0.6869, 0.5, 0.0997]], "relaxed_in": "r²SCAN", "starting_structure": "a calculated one from the Open Quantum Materials Database"}, "ground_state": {"method": "r²SCAN", "program": "dft", "energy_above_hull_meV_per_atom": 19, "magnetic_order": "none"}, "notes_on_the_results": {"notes": ["The free electrons' plasma energy is 4.92 eV (5.3 along b, 5.1 along a and 4.3 along c). The plasmon is given for light polarised in the direction in which the crystal conducts best. That polarisation's ε₁ first rises through zero at 1.39 eV, but with an ε₂ of 30 that is too damped to count as a plasmon. The lowest zero that is sharp, or has little loss, is the plasmon at 18.52 eV.", "For light polarised in the direction in which the crystal conducts best, the ε₂ of the transitions between bands is already over 1 at 0.3 eV, the lowest energy that is looked at, so no onset is given. A clear window, in which it stays under 1 just above the plasmon, is looked for only where the plasmon lies under 5 eV.", "At 633 nm, by axis, ε is −5.8 + 26i along b, 0.85 + 24i at 10° from c and 9.5 + 22i nearly perpendicular to the bc plane. Depending on the polarisation, the reflectance runs from 51 to 62%, a contrast of 12 points by the unrounded values.", "The absorption of a small sphere of it in water has no strong, clear peak between 0.5 and 5 eV, but rises to 47 μm² per μm³ by 5 eV. The sphere's plasmon needs ε₁ near −3.5 and a small ε₂.", "From 1.54 eV to 4.06 eV, ε₁ is negative for one polarisation and positive for another, and that is the widest of several such stretches. But to count as hyperbolic it has to be larger in size than ε₂ in both, and no such range is 0.05 eV wide. Within that stretch it comes nearest at 2.08 eV, where ε is −6.0 + 22i along b and 8.6 + 24i nearly perpendicular to the bc plane."]}, "run_times": {"this_property": ["r²SCAN single point with independent-particle optics (8 atoms, 512 k-points, 122 bands, k·p interpolation between the k-points): 3.9 min on 4 vCPUs (AMD EPYC)."]}}